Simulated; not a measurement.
{"step": "Al(CH3CH(CH2)CH3)2F* → Al(CH3CH(CH2)CH3)2* + F*", "abbreviations": {"CH3CH(CH2)CH3": "isobutyl, C4H9"}, "face": "Al₃Ta(110)", "about": "Part of a network of reactions for the thermal atomic layer deposition of Al3Ta on itself. The slab was cut from the crystal at rev-vdW-DF2's lattice (a = 3.846, c = 8.550 Å), and is 8.1 Å thick, with its lowest 57% of atoms held and Al outermost. In rev-vdW-DF2 it had the lowest surface energy of 23 endings of 9 low-index faces that aren't polar, each in its smallest cell, at chemical potentials midway between those of the film's equilibria with its two neighbouring solids. In rev-vdW-DF2's tests of this slab with Cl, CO and an adatom, a finer k-mesh than the energies' moved an energy of adsorption by up to 0.01 eV (0.7%), a wider cell (where the site was the same) by 0.01 eV (0.6%), and more held layers by 0.04 eV (2.3%), where the percentages are of those energies' mean size.", "method": "Plane-wave PAW DFT in our DFT code. rev-vdW-DF2 made the structures and vibrations, from starts that learned potentials proposed, and r²SCAN+rVV10, optB88-vdW and RPBE are single points on those structures. optB88-vdW is close kin to rev-vdW-DF2, so their agreement shows little, and RPBE has no dispersion, so it binds large fragments too weakly. A star marks what is adsorbed. Each fragment is alone in its cell on a clean face, where a film that grows is crowded and rough. Energies are electronic, with no zero-point energy unless they say so. The slab is Al88Ta24, with its lowest 64 atoms held, in a cell of 1.86 nm² by 27.5 Å, with a dipole correction. Its k-mesh is 2×2 shifted for structures and 3×3 shifted for energies, which are extrapolated from a Gaussian smearing of 0.2 eV. Each energy had a search for lower electronic states. rev-vdW-DF2's also tested for a magnet, and the other methods have spin only where it found one. Wavenumbers are with the slab held still, so by the reduced mass the stretch of a bond to one of its atoms is too low, by up to about half where that atom is much the lighter. Reactants and products are each at their lowest found, and apart, from runs that aren't among those timed here. Free molecules and solids were relaxed in rev-vdW-DF2 too, in cells and meshes of their own, and each method has one cutoff for them and the slab. Atoms count as bonded within 1.22 times the sum of their covalent radii plus 0.1 Å, and hollows of different stacking aren't told apart.", "search": "The learned potential PET-MAD began 18 scans and 40 guesses with the bonds half made, and refined the lowest, which it also tried at 24 other places. Another learned potential climbed from 32 copies of the lowest tops. DFT tried 4 of the lowest paths, and a lower one may exist. Moves between sites and conformers are taken to be faster than the step. One calculator jumped between all these structures, which is the likely cause of any warning on its trajectory's energy.", "known_errors": ["Against 15 barriers of small molecules on Ru, Rh, Ir and NiAl, derived from measurements (three are those of functionals that match molecular beams, one of them RPBE), the mean absolute error was 0.41 eV (46% of the mean size) in rev-vdW-DF2, 0.50 (55%) in r²SCAN+rVV10, 0.35 (39%) in optB88-vdW and 0.16 (18%) in RPBE. On average rev-vdW-DF2 put the 7 from the gas 0.56 eV (77%) too low, the 5 splittings on the surface 0.29 eV (31%) too low and the 3 recombinations 0.28 eV (22%) too high. In rev-vdW-DF2, 29 differences between them of over 0.2 eV (0.87 on average) were 58% off, and 86% had the right sign. So rev-vdW-DF2 missed our pass mark (0.2 eV and 25%, with differences under 50% off and 85% right in sign). RPBE met it. Trends between faces are barely tested. No measured case had a halogen, a precursor or a large ligand, or was on Mo or a silicide.", "In all 26 whole reactions that were checked against tabulated enthalpies (of metal halides, carbonyls and RuO₄), all four methods put the way from the gaseous precursor to the film too far uphill, by a mean 1.6 to 1.9 eV a molecule (47% to 57% of the mean size). Their spread doesn't show this error, and how it's shared among the steps is unknown.", "A random 162 steps were searched again on PET-MAD alone, about three times as hard and from another seed. In rev-vdW-DF2 its top was over 0.1 eV lower (about 14% of a typical barrier) in 24, and that much higher in 11. Only 10 of the lower ones were converged saddles that lead to the products, and those were at most 0.5 eV lower.", "As a test of the program alone, VASP made r²SCAN+rVV10 single points on the same structures for 1099 steps of smaller fragments without spin. Its barriers differed from our DFT code's by a mean 0.004 eV (0.6% of their mean size), and by at most 0.03."], "outcome": "The top is a saddle that was converged on DFT's forces, with a negative curvature along its mode. DFT relaxations from its two sides gave the structures before and after it. Those could stop at 0.05 eV/Å, so either may be a shelf and no true minimum.", "top_above_the_reactants_eV": {"rev-vdW-DF2": 0.65, "r²SCAN+rVV10": 0.81, "optB88-vdW": 0.63, "RPBE": 0.62, "range": "0.19 eV, 28% of their mean size (0.18 eV without RPBE)"}, "top_above_the_free_molecule_eV": {"rev-vdW-DF2": -1.28, "r²SCAN+rVV10": -1.35, "optB88-vdW": -1.34, "RPBE": 0.13, "range": "1.48 eV, 144% of their mean size (0.07 eV without RPBE)", "signs": "differ, but only by RPBE's"}, "reaction_energy_eV": {"rev-vdW-DF2": 0.68, "r²SCAN+rVV10": 0.83, "optB88-vdW": 0.68, "RPBE": 0.65, "range": "0.18 eV, 25% of their mean size (0.15 eV without RPBE)", "signs": "agree"}, "rates": {"about": "By transition-state theory, at kT/h over the highest in free energy of the top and the two sides, with no tunnelling, diffusion or count of equivalent paths. Where two fragments meet, a constant is per site, and is to be multiplied by both coverages. The adsorbate's atoms vibrate harmonically on a rigid slab, with imaginary modes and those under 50 cm⁻¹ raised to that, which understates the entropy of what is loosely bound.", "°C": [200, 300, 400], "forward": {"rev-vdW-DF2_zero_point_change_to_the_top_eV": -0.03, "rev-vdW-DF2_prefactor_over_the_top_at_300_°C_per_s": "3.1e+13", "log10_rate_constant_per_s": {"rev-vdW-DF2": [6.9, 8.1, 8.9], "r²SCAN+rVV10": [5.2, 6.7, 7.7], "optB88-vdW": [7.0, 8.3, 9.1], "RPBE": [7.2, 8.3, 9.1], "range": [2.0, 1.6, 1.4], "range_without_RPBE": [1.8, 1.6, 1.4]}}, "backward": {"rev-vdW-DF2_zero_point_change_to_the_top_eV": -0.01, "rev-vdW-DF2_prefactor_over_the_top_at_300_°C_per_s": "3.6e+12", "log10_rate_constant_per_s": {"rev-vdW-DF2": [13.0, 12.9, 12.9], "r²SCAN+rVV10": [12.9, 12.8, 12.8], "optB88-vdW": [13.0, 13.1, 13.0], "RPBE": [12.9, 12.8, 12.8], "range": [0.1, 0.3, 0.2], "range_without_RPBE": [0.1, 0.3, 0.2]}}, "from_the_gas": {"about": "Of an ideal gas that is trapped at every collision, and then either leaves or takes this step, on 15 sites a nm².", "collisions_per_site_and_s_at_10_Pa": [6400.0, 5800.0, 5300.0], "log10_chance_per_collision": {"rev-vdW-DF2": [0.0, 0.0, 0.0], "r²SCAN+rVV10": [0.0, 0.0, 0.0], "optB88-vdW": [0.0, 0.0, 0.0], "RPBE": [-7.3, -7.0, -6.7], "range": [7.3, 7.0, 6.7], "range_without_RPBE": [0.0, 0.0, 0.0]}}}, "in_rev-vdW-DF2": {"apart": {"Al(CH3CH(CH2)CH3)2F*": "Al to 2 Al and 1 Ta; C to 1 Al; F to 1 Al", "Al(CH3CH(CH2)CH3)2*": "Al to 3 Al and 1 Ta", "F*": "F to 2 Al"}, "along_the_path": {"before": {"eV_against_the_top_on_the_structures_mesh": -0.56, "parting_Al1–F28_Å": 1.89, "bonded": "Al to 3 Al and 1 Ta; C to 1 Al; F to 1 Al"}, "top": {"eV_against_the_top_on_the_structures_mesh": 0.0, "parting_Al1–F28_Å": 2.52, "bonded": "Al to 4 Al and 1 Ta; F to 2 Al"}, "after": {"eV_against_the_top_on_the_structures_mesh": 0.0, "parting_Al1–F28_Å": 2.77, "bonded": "Al to 3 Al and 1 Ta; F to 2 Al"}}, "at_the_top": {"bonds_to_the_slab_Å": {"Al1–Ta(s)": [2.85], "Al1–Al(s)": [2.98, 3.0, 3.07, 3.14], "F28–Al(s)": [1.9, 2.08]}, "own_bonds_Å": {"Al1–C2": 2.02, "C2–C5": 1.54, "C5–C7": 1.53, "C5–C11": 1.53, "Al1–C15": 2.02, "C15–C18": 1.54, "C18–C20": 1.53, "C18–C24": 1.53}, "bader_charge_e": -0.94, "bader_charges_e": {"Al1": 1.62, "C2": -0.64, "C5": 0.08, "C7": 0.02, "C11": 0.02, "C15": -0.66, "C18": 0.07, "C20": 0.02, "C24": 0.02, "F28": -0.99}, "work_function_eV": {"clean": 4.01, "with_it": 4.04}, "d_band_centre_of_the_bonded_atoms_when_clean_eV": 0.47, "largest_move_of_a_slab_atom_Å": 0.1, "wavenumbers_cm-1": "58i 28 43 47 53 60 70 73 99 112 146 150 165 202 230 235 240 267 270 315 337 350 366 385 408 413 561 591 614 658 799 805 889 891 926 931 935 938 979 994 1038 1047 1141 1143 1156 1158 1171 1180 1275 1290 1291 1297 1344 1345 1362 1363 1373 1379 1422 1424 1434 1435 1445 1446 1447 1450 2778 2791 2822 2852 2886 2892 2902 2909 2922 2925 2963 2968 2983 2985 2988 2989 2994 3000", "structure_Å": "Al1 0.00 0.00 1.63; C2 0.95 -1.34 2.80; H3 0.38 -1.30 3.75; H4 0.81 -2.38 2.44; C5 2.44 -1.15 3.11; H6 2.99 -1.20 2.14; C7 3.00 -2.26 3.99; H8 2.85 -3.25 3.52; H9 4.08 -2.13 4.18; H10 2.48 -2.28 4.97; C11 2.72 0.23 3.72; H12 2.17 0.35 4.67; H13 2.41 1.05 3.05; H14 3.79 0.36 3.93; C15 -0.70 1.50 2.80; H16 -0.22 2.46 2.49; H17 -0.27 1.31 3.81; C18 -2.21 1.75 2.94; H19 -2.66 1.77 1.92; C20 -2.51 3.09 3.60; H21 -3.60 3.28 3.66; H22 -2.10 3.12 4.62; H23 -2.06 3.93 3.04; C24 -2.88 0.61 3.72; H25 -2.70 -0.37 3.27; H26 -3.97 0.76 3.77; H27 -2.50 0.58 4.75; F28 -1.76 -1.80 1.47; Ta(s) -0.14 0.03 -1.22; Al(s) 0.11 2.58 -0.03; Al(s) -0.41 -2.52 0.05; Al(s) 2.29 0.90 -0.04; Al(s) -2.59 -0.83 0.07"}}, "notes": ["Whatever has over nine atoms other than H is in a wider cell than the rest. Each energy is taken against its own cell's clean slab.", "No barrier was sought between the gas and its adsorbed state.", "In rev-vdW-DF2, optB88-vdW the top lies below the reactants or the products, so the barrier is only the rise to the higher of those."], "run_times": ["a search for a fragment's poses with the learned potential PET-MAD (140 atoms): 1,979 s on 16 vCPUs (Intel Xeon).", "a search for a step's saddles with the learned potential PET-MAD (140 atoms): 1,211 s on 16 vCPUs (AMD EPYC).", "rev-vdW-DF2 search for a saddle and its ends in our DFT code, with the learned potential PET-MAD choosing the steps, 2 runs (140 atoms): 1,254 to 1,257 s each on 16 vCPUs (AMD EPYC, Intel Xeon).", "rev-vdW-DF2 relaxation of a slab in our DFT code (112 atoms): 74 s on 16 vCPUs (AMD EPYC).", "rev-vdW-DF2 single point on a slab in our DFT code, with a search for lower electronic states, 3 runs (112 to 140 atoms): 42 to 577 s each on 16 vCPUs (AMD EPYC, Intel Xeon).", "r²SCAN+rVV10 single point on a slab in our DFT code, with a search for lower electronic states, 2 runs (112 to 140 atoms): 257 to 450 s each on 16 vCPUs (AMD EPYC, Intel Xeon).", "optB88-vdW single point on a slab in our DFT code, with a search for lower electronic states, 2 runs (112 to 140 atoms): 101 to 103 s each on 16 vCPUs (AMD EPYC).", "RPBE single point on a slab in our DFT code, with a search for lower electronic states, 2 runs (112 to 140 atoms): 81 to 89 s each on 16 vCPUs (AMD EPYC, Intel Xeon).", "searches for saddles and their ends with a learned potential, and not DFT (140 atoms): 8 s on one shared H100.", "rev-vdW-DF2 force constants of an adsorbate by finite differences in our DFT code, 5 runs (140 atoms): 769 to 2,826 s each on 16 vCPUs (AMD EPYC, Intel Xeon)."]}